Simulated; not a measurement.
{"formula": "TiF4", "space_group": "Pnma", "property": "point defect", "of": {"defect": "Nb on Ti's site", "site": ["Ti", "4c", 0.0732, 0.25, 0.1434]}, "method": {"name": "r²SCAN+rVV10 supercell at one k-point, searched from several starting structures in PBEsol, relaxed in VASP, given its energies by single points in our DFT code, corrected for its size, and set against HSE06's band edges", "program": "VASP 6.6.1 for the supercells' structures, with our DFT code for their energies, our DFT code for the band edges and the permittivity, and pydefect 0.10.1 for the correction", "known_error": "Twenty donors' levels were 0.15 eV from measured ones on average, but the seven deeper than 0.1 eV were 0.4 off and the worst 1.4; formation energies were 0.5 eV off for Schottky and Frenkel pairs, nearly all in halides, and a like calculation of neutral oxygen vacancies was 0.8 eV off. All those tests but the oxygen vacancies' had VASP's energies for the supercells, and not our DFT code's. The cells weren't relaxed again in our DFT code, which would usually change the energies only slightly. A capture's relaxation and emission peak are more sensitive to that."}, "notes": ["Charges from +1 to −1 were calculated, in a supercell of 180 atoms whose images lie 9.4 Å apart. There, at one mean-value k-point, away from Γ, VASP relaxed 13 defect structures with PBEsol, and then, with r²SCAN+rVV10, the best at each charge that the defect held. A relaxation stops, often at its first step in the second functional, once it is predicted to gain under 4 meV more in the first or 8 meV in the second, and that gain is counted. One that runs out of steps may have up to 50 meV left. The size correction (after Kumagai and Oba) uses a static permittivity of 5 to 22 by axis. Of three sites it is on the one that is lowest at a charge of +1, by 0.01 and 0.07 eV in PBEsol. Its other charges were started only there, and on another site its levels may differ.", "Each charge's spin was chosen at a k-point that splits degenerate levels, and in PBEsol unless another came close there, so a higher one may be the true one. Only the nearest neighbours are listed, so longer bonds may be left out. HSE06 often makes so wide a gap too narrow, by a few tenths of an eV or, in the widest, by over 2 eV, so levels may lie further from one edge or both than is given, and one just inside the true gap may be missed. The edges' error also passes into the formation energies of charged states, and of those with a shallow or localised carrier.", "The remaining notes are on the crystal's structure and ground state.", "A real form can lie above another if it is made at high pressure or temperature. DFT can also misrank two forms, as r²SCAN puts rutile above anatase, and hcp Co above bcc.", "The gap of a halide in r²SCAN+rVV10 is typically 25 to 35% too narrow, by our tests."], "caution": "Some of these results are doubtful; see the notes after them.", "structure": {"cell": {"a": 22.131, "b": 3.859, "c": 9.401}, "sites": [["Ti", "4c", 0.0732, 0.25, 0.1434], ["Ti", "4c", 0.0983, 0.25, 0.5522], ["Ti", "4c", 0.2366, 0.25, 0.297], ["F", "4c", 0.0242, 0.25, 0.6169], ["F", "4c", 0.0694, 0.25, 0.3549], ["F", "4c", 0.0895, 0.25, 0.9633], ["F", "4c", 0.1386, 0.25, 0.7114], ["F", "4c", 0.1606, 0.25, 0.1847], ["F", "4c", 0.1769, 0.25, 0.4511], ["F", "4c", 0.2715, 0.25, 0.7992], ["F", "4c", 0.2753, 0.25, 0.1348], ["F", "4c", 0.296, 0.25, 0.4189], ["F", "4c", 0.3997, 0.25, 0.0345], ["F", "4c", 0.4218, 0.25, 0.6605], ["F", "4c", 0.4943, 0.25, 0.365]], "relaxed_in": "r²SCAN+rVV10", "starting_structure": "a calculated one from the Materials Project"}, "values": {"host_band_gap_eV": 6.46, "stable_charges": [1, 0], "further_charges_may_be_stable": true, "transition_levels": [{"charges": "+1/0", "above_valence_band_eV": 5.47, "below_conduction_band_eV": 0.99}], "formation_energy_with_fermi_level_at_valence_band_top_eV": {"+1": -4.93, "0": 0.53}, "formation_energy_with_fermi_level_in_mid_gap_eV": -1.71, "growth_for_these_energies": {"favours_the_defect": "most", "chemical_potentials_from_elements_at_0_K_eV": {"Nb": -2.37, "Ti": -4.0}, "in_equilibrium_with": ["solid TiF₃ from the Materials Project", "solid NbF₅ from the Materials Project"]}, "unpaired_electrons": {"+1": 0, "0": 1}, "capture_of_a_carrier": {"charge_before": 0, "captures": "hole", "zero_phonon_line_eV": 5.47, "relaxation_energy_eV": null, "mean_phonon_energy_meV": null, "huang_rhys_factor": null, "classical_barrier_to_nonradiative_capture_eV": null, "emission_peak_if_radiative_eV": null, "emission_width_at_300_K_eV": null}}, "ground_state": {"method": "r²SCAN+rVV10", "program": "our DFT code", "energy_above_hull_meV_per_atom": 9, "magnetic_order": "none"}, "notes_on_the_results": {"notes": ["Aligned by the mean electrostatic potential, HSE06's valence-band top lies 1.03 eV below r²SCAN+rVV10's, and its conduction-band bottom 0.65 eV above r²SCAN+rVV10's, whose gap is 4.78 eV with the supercell's settings. Unless it is said below, a deep level stays put while those edges move, so its depth changes by that edge's shift.", "The formation energies and levels are from single points in our DFT code with r²SCAN+rVV10, at the same k-point, on the structures that VASP relaxed: the perfect cell's and the defect's at charges of +1, 0 and −1. The elements' energies are our DFT code's too, as the chemical potentials are. The structures, the spins, the orbitals that decide which states count and the relaxation that follows a capture are VASP's. So are r²SCAN's own gap and band edges above, and the energy by which the perfect crystal traps a carrier, which therefore compares only roughly with the energies here.", "It isn't clear whether one of its orbitals shifts with a band edge from r²SCAN to HSE06, which leaves its acceptor level (between 5.99 and 6.46 eV above the valence-band top) unsettled.", "At a charge of +1, it has 6 F at 1.83 to 2.01 Å, where Ti had 6 F at 1.73 to 1.99 Å. At a charge of 0, with one unpaired electron and 67% of the atoms' spin on one Nb, it has 6 F at 1.86 to 2.07 Å, where Ti had 6 F at 1.73 to 1.99 Å. At a charge of −1, it has 6 F at 1.85 to 2.04 Å, where Ti had 6 F at 1.73 to 1.99 Å.", "At a charge of 0 the defect can capture a hole from the valence-band top, which frees 5.47 eV. The energy that the atoms then give to phonons is too sensitive to the small forces that were left on the initial structure, so it isn't given, and nor is what follows from it. Any error in HSE06's gap passes into these energies. Transitions within Nb's own d or f shells weren't calculated. The hole is taken from its band's edge, though by this method it first traps itself in this crystal, by 1.95 eV, which would lower the zero-phonon line by as much.", "Where Nb has a partly filled d or f shell, its levels are less sure, since r²SCAN misplaces such a shell. At a charge of −1 a state with two unpaired electrons lay lowest in PBEsol, but had some of its charge in a band. So the one that was kept, with no unpaired electrons, may be an excited state, and that charge more stable than it seems.", "At a charge of −1, but for the move of the conduction-band bottom to HSE06's, electrons are bound hardly more deeply than in the perfect crystal, if at all, and may lie on the host. So that charge isn't counted. Whether a charge more negative than 0 is stable isn't known, since that turns on an energy that this method can't give.", "These numbers aren't settled, and are only for information. With the Fermi level at the valence-band top, the formation energy came out at 6.52 eV at a charge of −1. Counted from the valence-band top, the runs put the level (0/−1) at 5.99 eV.", "F₂ is taken as no richer than at 1000 K and 1 bar, and all else is at 0 K. With the Fermi level less than 4.93 eV above the valence-band top its energy is below zero, so it would form until it had pushed the Fermi level back.", "The remaining notes are on the crystal's structure and ground state.", "The crystal lies 9 meV per atom above another structure of this formula, one from our own calculations in space group P-42_1m."]}, "run_times": {"this_property": ["Our DFT code, r²SCAN single point (60 atoms, 12 k-points): 35 s on 4 vCPUs (AMD EPYC).", "Our DFT code, r²SCAN single point (60 atoms, 48 k-points): 28 s on 16 vCPUs (AMD EPYC).", "Our DFT code, r²SCAN single point with band energies, 3 runs (60 atoms, 12 k-points): from 11 s (bands at 6 k-points) to 40 s (bands at 49 k-points) on 16 vCPUs (AMD EPYC), summing to 65 s.", "Our DFT code, HSE06 single point with band energies (60 atoms, 10 k-points, bands at 1 k-point): 3.5 min on 32 vCPUs (AMD EPYC).", "Our DFT code, r²SCAN single point with band energies (60 atoms, 24 k-points, bands at 4 k-points): 15 s on 16 vCPUs (AMD EPYC).", "Our DFT code, r²SCAN DFPT Γ-point phonons, permittivity and Born charges with their ground state (60 atoms, 12 k-points, further k-points of its own for the field's response): 4.1 min on 16 vCPUs (AMD EPYC).", "pydefect, finite-size charge corrections, 16 runs: 3 to 6 s each on 4 vCPUs, summing to 73 s.", "Our DFT code, r²SCAN+rVV10 single point, 3 runs (180 atoms, 1 k-point): from 83 s to 4.9 min (charged cell) on 4 vCPUs (Intel Xeon), summing to 9.2 min.", "Our DFT code, r²SCAN+rVV10 single point (180 atoms, 1 k-point, spin-polarised): 3.5 min on 16 vCPUs (Intel Xeon).", "Our DFT code, r²SCAN+rVV10 single point with band energies (60 atoms, 24 k-points, bands at 4 k-points): 6.3 min on 4 vCPUs (Intel Xeon).", "Its runs, timed or not, include those on the perfect crystal, and any on an element, but not those behind its hull of competing phases."]}}